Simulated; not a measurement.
{"formula": "PaRuGa2", "space_group": "P2_1/m", "property": "relaxed structure and formation energy", "method": {"name": "r²SCAN", "program": "dft", "known_error": "On compounds of Pa to Cm in our tests, with or without rVV10, it missed over 50 measured formation enthalpies by 0.07 to 0.08 eV per atom and 147 volumes by 2.2% on average. Its competing phases and elements may have used any of our builds. Put on one zero, their energies agreed within 0.13 meV per atom in nine of ten, but about one magnetic run in fifty ended in another state."}, "notes": ["A learned potential took the relaxation's first steps, and DFT finished it. No distortion of lower symmetry was looked for, except any that an order of spins or orbitals brings, so the crystal may be unstable against one.", "The values with spin–orbit coupling rest on a further run, with no atom moved. All the others leave it out. With Pa to Cm we haven't tested the coupling's effect on the formation energy against measurement, and it can differ much between functionals and between programs.", "The hull is built from a list of measured and predicted phases of these elements, in the same method. Most of those were relaxed by a learned potential and then loosely by DFT, which in a few left the potential's cell as it was.", "In our tests the cohesive energies of 22 transition metals missed by 0.4 eV per atom on average, and a compound carries its elements' errors in proportion.", "In our tests the cohesive energies of Th to Cm missed by up to 1 eV per atom.", "The states at the Fermi level are averaged over about 0.1 eV.", "Our list of phases has no other structure of this formula, so none was compared.", "Few compounds of Pa have been made, so a missing competing phase is likelier than usual.", "Protactinium has no stable isotope, so this crystal is radioactive.", "DFT can miss strong correlation in the 5f bands of protactinium, so the real states at the Fermi level may be quite different."], "values": {"formation_energy_eV_per_atom": -0.569, "energy_above_hull_meV_per_atom": 4, "cohesive_energy_eV_per_atom": 5.16, "band_gap_eV": 0.0, "states_at_fermi_level_per_eV_per_atom": 0.67, "unenhanced_sommerfeld_coefficient_mJ_per_K2_per_mol_of_atoms": 1.58, "density_g_per_cm3": 10.81, "volume_Å3_per_atom": 18.11, "magnetic_order": "none", "formation_energy_with_spin_orbit_eV_per_atom": -0.576, "band_gap_with_spin_orbit_eV": 0.0, "states_at_fermi_level_with_spin_orbit_per_eV_per_atom": 0.69, "dimensions_of_bonding": 3, "is_polar": false, "nearest_neighbours_Å": {"Pa–Ru": 2.51, "Ru–Ga": 2.6}, "neighbours": {"Pa": "2 Ru at 2.51 and 2.73 Å (147° apart), 10 Ga at 3.05 to 3.34 Å and 2 Pa at 3.81 Å [3 more Ru at 3.57 to 3.63 Å]", "Ru": "2 Pa at 2.51 and 2.73 Å and 6 Ga (2 at 2.60, 2 at 2.67 and 2 at 2.82 Å)", "Ga": "3 Ru (1 at 2.60, 1 at 2.67 and 1 at 2.82 Å), 3 Ga (1 at 2.61, 1 at 2.73 and 1 at 2.87 Å) and 5 Pa at 3.05 to 3.34 Å"}, "lowest_mixture_of_other_formulas": [{"formula": "PaRuGa3", "space_group": "Pm-3m", "share_of_atoms": 0.625, "formation_energy_eV_per_atom": -0.538, "structure_is_from": "Alexandria"}, {"formula": "PaRuGa", "space_group": "P-62m", "share_of_atoms": 0.375, "formation_energy_eV_per_atom": -0.629, "structure_is_by_analogy": true}], "energy_above_that_mixture_meV_per_atom": 4}, "structure": {"cell": {"a": 4.418, "b": 6.904, "c": 5.026, "beta": 109.1}, "sites": [["Pa", "2e", 0.0557, 0.25, 0.1702], ["Ru", "2e", 0.8766, 0.25, 0.6415], ["Ga", "4f", 0.4027, 0.0523, 0.7362]], "relaxed_in": "r²SCAN", "before_relaxation": {"source": "a calculated one from the Open Quantum Materials Database", "space_group": "P2_1/m", "cell": {"a": 4.411, "b": 6.955, "c": 5.075, "beta": 109.31}, "sites": [["Pa", "2e", 0.0565, 0.25, 0.1685], ["Ru", "2e", 0.8704, 0.25, 0.6309], ["Ga", "4f", 0.4008, 0.0515, 0.7349]]}}, "notes_on_the_results": {"notes": ["The formation energy is relative to tetragonal Pa, hcp Ru and α-Ga.", "The relaxed crystal is itself among the listed phases, one from OQMD.", "No lower state came from starting with parallel or opposed spins."]}, "run_times": {"relaxation_and_ground_state": ["The learned potential PET-MAD, first guess at the structure, which DFT may not use (8 atoms): 21 s on 4 vCPUs (AMD EPYC).", "r²SCAN single point, 9 runs (8 atoms): from 12 s (210 k-points, light settings) to 30 s (210 k-points, spin-polarised, light settings) on 4 vCPUs (Intel Xeon), summing to 3.0 min.", "r²SCAN single point, 5 runs: from 5 s (8 atoms, 648 k-points) to 24 s (16 atoms, 120 k-points, spin-polarised, light settings) on 16 vCPUs, summing to 82 s.", "r²SCAN relaxation (8 atoms, 252 k-points, 8 steps): 16 s on 16 vCPUs (Intel Xeon).", "r²SCAN single point with band energies (8 atoms, 320 k-points, bands at 434 k-points): 11 s on 16 vCPUs (Intel Xeon).", "r²SCAN single point with density of states (8 atoms, 126 k-points, 1,008-point k-mesh for the density of states): 6 s on 16 vCPUs (AMD EPYC).", "r²SCAN+SOC single point with density of states (8 atoms, 126 k-points, 1,008-point k-mesh for the density of states): 48 s on 16 vCPUs (Intel Xeon).", "Together these used 57 vCPU-minutes."]}}